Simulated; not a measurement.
{"series": "Permittivity and gap: a (hkl) superlattice of perovskite SrTiO₃ and BaZrO₃, with 2 and 2 planes of cations in turn, stress-free", "what_changes": "the layers' plane", "about": "These values are gathered from the members' own records, and the series may have further members that aren't given here. A pair of members is compared in the methods that have both. The methods disagree on it if two put it in opposite orders, each by more than any stated margin, and it's otherwise too close to tell if one is within that margin. Signs are counted likewise. A percentage is null where the mean size is within the margin. Agreement between methods doesn't show that they're right.", "quantities": [{"quantity": "1000 over the static permittivity normal to the layers", "methods_and_checks": ["DFT in VASP at 0 K, in small ordered cells, from structures that the learned potential PET-MAD proposed. Each functional has its own relaxations. A ferroelectric cell's permittivity is that of one frozen domain. So a dopant or strain that makes it more polar can lower it here, and yet raise it at room temperature, by bringing the Curie point nearer. No such permittivity has a check against measurements. Of the checks against measurements that bear on such cells, r²SCAN+rVV10 passed 2 and missed 2, as the members' records say. None was of a superlattice. Undoped SrTiO₃ is slightly ferroelectric here in r²SCAN+rVV10 and PBEsol, but not in the LDA, so a change that undoes this can raise its permittivity. The real crystal isn't polar even when cold, because of its ions' quantum motion, which is left out here."], "members": [{"member": "(001)", "note": "By formal charges, its ions' shifts give a polarisation in µC/cm² of 19 in r²SCAN+rVV10, 19.9 in PBEsol and 18.2 in the LDA. Its own record lists a doubt.", "r²SCAN+rVV10": 20.4, "PBEsol": 18.5, "LDA": 20.2}, {"member": "(110)", "note": "By formal charges, its ions' shifts give a polarisation in µC/cm² of 18.1 in r²SCAN+rVV10, 18.8 in PBEsol and 16.8 in the LDA. Its own record lists a doubt.", "r²SCAN+rVV10": 16.7, "PBEsol": 14.9, "LDA": 17.6}, {"member": "(111)", "note": "By formal charges, its ions' shifts give a polarisation in µC/cm² of 1.4 in r²SCAN+rVV10, 6.7 in PBEsol and 1.6 in the LDA. Its own record lists a doubt.", "r²SCAN+rVV10": 8.6, "PBEsol": 8.4, "LDA": 10.3}], "agreement": {"margin": 0.4, "all methods": {"on_each_member's_sign": {"agree": 3, "disagree": 0}, "on_each_pair's_order": {"agree": 3, "disagree": 0}}, "PBEsol against r²SCAN+rVV10": {"on_each_member's_sign": {"agree": 3, "disagree": 0}, "on_each_pair's_order": {"agree": 3, "disagree": 0}, "mean_difference": -1.3, "mean_absolute_difference_as_percent_of_the_mean_size": 8.5, "mean_absolute_difference_in_changes_between_members_as_percent_of_their_mean_size": 14.4}, "LDA against r²SCAN+rVV10": {"on_each_member's_sign": {"agree": 3, "disagree": 0}, "on_each_pair's_order": {"agree": 3, "disagree": 0}, "mean_difference": 0.8, "mean_absolute_difference_as_percent_of_the_mean_size": 6.1, "mean_absolute_difference_in_changes_between_members_as_percent_of_their_mean_size": 16.1}}}, {"quantity": "1000 over the mean static permittivity", "methods_and_checks": ["DFT in VASP at 0 K, in small ordered cells, from structures that the learned potential PET-MAD proposed. Each functional has its own relaxations. A ferroelectric cell's permittivity is that of one frozen domain. So a dopant or strain that makes it more polar can lower it here, and yet raise it at room temperature, by bringing the Curie point nearer. No such permittivity has a check against measurements. Of the checks against measurements that bear on such cells, r²SCAN+rVV10 passed 2 and missed 2, as the members' records say. None was of a superlattice. Undoped SrTiO₃ is slightly ferroelectric here in r²SCAN+rVV10 and PBEsol, but not in the LDA, so a change that undoes this can raise its permittivity. The real crystal isn't polar even when cold, because of its ions' quantum motion, which is left out here."], "members": [{"member": "(001)", "note": "By formal charges, its ions' shifts give a polarisation in µC/cm² of 19 in r²SCAN+rVV10, 19.9 in PBEsol and 18.2 in the LDA. Its own record lists a doubt.", "r²SCAN+rVV10": 26.5, "PBEsol": 24.3, "LDA": 25.5}, {"member": "(110)", "note": "By formal charges, its ions' shifts give a polarisation in µC/cm² of 18.1 in r²SCAN+rVV10, 18.8 in PBEsol and 16.8 in the LDA. Its own record lists a doubt.", "r²SCAN+rVV10": 16.6, "PBEsol": 13.7, "LDA": 14.4}, {"member": "(111)", "note": "By formal charges, its ions' shifts give a polarisation in µC/cm² of 1.4 in r²SCAN+rVV10, 6.7 in PBEsol and 1.6 in the LDA. Its own record lists a doubt.", "r²SCAN+rVV10": 3.0, "PBEsol": 3.4, "LDA": 5.9}], "agreement": {"margin": 0.4, "all methods": {"on_each_member's_sign": {"agree": 3, "disagree": 0}, "on_each_pair's_order": {"agree": 3, "disagree": 0}}, "PBEsol against r²SCAN+rVV10": {"on_each_member's_sign": {"agree": 3, "disagree": 0}, "on_each_pair's_order": {"agree": 3, "disagree": 0}, "mean_difference": -1.57, "mean_absolute_difference_as_percent_of_the_mean_size": 11.9, "mean_absolute_difference_in_changes_between_members_as_percent_of_their_mean_size": 14.0}, "LDA against r²SCAN+rVV10": {"on_each_member's_sign": {"agree": 3, "disagree": 0}, "on_each_pair's_order": {"agree": 3, "disagree": 0}, "mean_difference": -0.1, "mean_absolute_difference_as_percent_of_the_mean_size": 13.2, "mean_absolute_difference_in_changes_between_members_as_percent_of_their_mean_size": 21.7}}}, {"quantity": "the permittivity between fields of ±1 MV/cm normal to the layers", "methods_and_checks": ["DFT in VASP at 0 K, in small ordered cells, from structures that the learned potential PET-MAD proposed. Each functional has its own relaxations. Of the checks against measurements that bear on such cells, r²SCAN+rVV10 passed none and missed 1, as the members' records say. None was of a superlattice."], "members": [{"member": "(001)", "note": "Its own record lists a doubt.", "r²SCAN+rVV10": 48.6, "PBEsol": 53.5, "LDA": 49.3}, {"member": "(110)", "note": "Its own record lists a doubt.", "r²SCAN+rVV10": 60.3, "PBEsol": 66.6, "LDA": 56.9}, {"member": "(111)", "note": "Its own record lists a doubt.", "r²SCAN+rVV10": 109.0, "PBEsol": 145.0, "LDA": 96.6}], "agreement": {"margin": 2.9, "all methods": {"on_each_member's_sign": {"agree": 3, "disagree": 0}, "on_each_pair's_order": {"agree": 3, "disagree": 0}}, "PBEsol against r²SCAN+rVV10": {"on_each_member's_sign": {"agree": 3, "disagree": 0}, "on_each_pair's_order": {"agree": 3, "disagree": 0}, "mean_difference": 15.7, "mean_absolute_difference_as_percent_of_the_mean_size": 21.7, "mean_absolute_difference_in_changes_between_members_as_percent_of_their_mean_size": 51.5}, "LDA against r²SCAN+rVV10": {"on_each_member's_sign": {"agree": 3, "disagree": 0}, "on_each_pair's_order": {"agree": 3, "disagree": 0}, "mean_difference": -5.03, "mean_absolute_difference_as_percent_of_the_mean_size": 7.6, "mean_absolute_difference_in_changes_between_members_as_percent_of_their_mean_size": 21.7}}}, {"quantity": "the gap, in eV", "methods_and_checks": ["DFT in VASP at 0 K, in small ordered cells, from structures that the learned potential PET-MAD proposed. Each functional has its own relaxations, but for the hybrids and any G₀W₀, which are on the r²SCAN+rVV10 structures. Of the checks against measurements that bear on such cells, HSE06 passed 1 and missed none, as the members' records say. None was of a superlattice."], "members": [{"member": "(001)", "note": "Its own record lists a doubt.", "r²SCAN+rVV10": 3.2, "PBEsol": 2.82, "LDA": 2.67, "HSE06": 4.36, "dielectric-dependent hybrid": 4.59}, {"member": "(110)", "note": "Its own record lists a doubt.", "r²SCAN+rVV10": 2.83, "PBEsol": 2.42, "LDA": 2.44, "HSE06": 3.95, "dielectric-dependent hybrid": 4.15}, {"member": "(111)", "note": "Its own record lists a doubt.", "r²SCAN+rVV10": 2.76, "PBEsol": 2.41, "LDA": 2.42, "HSE06": 3.88, "dielectric-dependent hybrid": 3.98}], "agreement": {"margin": 0.02, "all methods": {"on_each_member's_sign": {"agree": 3, "disagree": 0}, "on_each_pair's_order": {"agree": 2, "disagree": 0, "too_close_to_tell": 1}}, "PBEsol against r²SCAN+rVV10": {"on_each_member's_sign": {"agree": 3, "disagree": 0}, "on_each_pair's_order": {"agree": 2, "disagree": 0, "too_close_to_tell": 1}, "mean_difference": -0.38, "mean_absolute_difference_as_percent_of_the_mean_size": 13.0, "mean_absolute_difference_in_changes_between_members_as_percent_of_their_mean_size": 13.6}, "LDA against r²SCAN+rVV10": {"on_each_member's_sign": {"agree": 3, "disagree": 0}, "on_each_pair's_order": {"agree": 2, "disagree": 0, "too_close_to_tell": 1}, "mean_difference": -0.42, "mean_absolute_difference_as_percent_of_the_mean_size": 14.3, "mean_absolute_difference_in_changes_between_members_as_percent_of_their_mean_size": 43.2}, "HSE06 against r²SCAN+rVV10": {"on_each_member's_sign": {"agree": 3, "disagree": 0}, "on_each_pair's_order": {"agree": 3, "disagree": 0}, "mean_difference": 1.13, "mean_absolute_difference_as_percent_of_the_mean_size": 38.7, "mean_absolute_difference_in_changes_between_members_as_percent_of_their_mean_size": 9.1}, "dielectric-dependent hybrid against r²SCAN+rVV10": {"on_each_member's_sign": {"agree": 3, "disagree": 0}, "on_each_pair's_order": {"agree": 3, "disagree": 0}, "mean_difference": 1.31, "mean_absolute_difference_as_percent_of_the_mean_size": 44.7, "mean_absolute_difference_in_changes_between_members_as_percent_of_their_mean_size": 38.6}}}]}